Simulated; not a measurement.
{"formula": "RuCuZn", "space_group": "P4/nmm", "property": "plasma frequency and Fermi velocity", "method": {"name": "r²SCAN", "program": "The DFT code and BoltzTraP2 26.3.1", "known_error": "In our tests on 28 metals, its plasma frequencies missed the measured ones by 13% in the median and were mostly too high, most of all in the magnets Fe and FeSn, at 1.7 and 2.6 times the measured."}, "notes": ["BoltzTraP2 interpolated the bands from 255 irreducible k-points. The sums over the Fermi surface are at 300 K, without spin–orbit coupling. The plasma frequency is Drude's, unscreened. All electrons are taken to have one mean free path λ, which isn't calculated. Correlations that make electrons heavier are left out."], "values": {"plasma_frequency_eV": 5.18, "rms_fermi_velocity_1e5_m_per_s": 5.12, "resistivity_times_mean_free_path_1e-16_ohm_m2": 10.3, "lowest_plasma_frequency_eV": 3.48, "highest_plasma_frequency_eV": 5.85, "resistivity_times_mean_free_path_along_best_axis_1e-16_ohm_m2": 8.27, "resistivity_times_mean_free_path_along_worst_axis_1e-16_ohm_m2": 20.7}, "structure": {"origin_choice": 2, "cell": {"a": 2.76, "c": 10.115}, "sites": [["Ru", "2c", 0.25, 0.25, 0.0817], ["Cu", "2c", 0.25, 0.25, 0.4237], ["Zn", "2c", 0.25, 0.25, 0.7373]], "relaxed_in": "r²SCAN", "starting_structure": "a calculated one from the Alexandria database"}, "ground_state": {"method": "r²SCAN", "program": "dft", "energy_above_hull_meV_per_atom": 25, "magnetic_order": "none"}, "notes_on_the_results": {"notes": ["The plasma frequency is 5.85 eV in the ab plane and 3.48 along c, with a root mean square of 5.18. On their own k-mesh, these sums have 0.50 states per eV and atom at the Fermi level.", "The resistivity times λ is 8.27 × 10⁻¹⁶ Ω m² in the ab plane and 20.7 along c, with a harmonic mean of 10.3."]}, "run_times": {"this_property": ["r²SCAN single point with band energies, 3 runs (6 atoms, 588 k-points): from 12 s (bands at 110 k-points) to 26 s (bands at 320 k-points) on 4 vCPUs (AMD EPYC), summing to 56 s.", "BoltzTraP2, band interpolation and Boltzmann transport, 2 runs (6 atoms, 6 bands): 8 s (110 irreducible k-points) and 8 s (255 irreducible k-points) on 4 vCPUs (AMD EPYC).", "Together these used 4.8 vCPU-minutes."]}}